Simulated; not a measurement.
{"title": "GeCl₂ leaving (*Ge)₂GeCl₂, on Si₀.₅Ge₀.₅(100)-(2×1), with one Cl on each dimer atom (after 1 HCl), at site 3", "sort": "desorption of a product", "process": "chemical etching, by neutral molecules or atoms in a vacuum, with no ions, light or solvent", "equation": "(*Ge)₂GeCl₂ → the surface without it + GeCl₂(g)", "notation": "A star marks an atom that is bound to the rest of the solid, a dot a dangling bond, and (g) one molecule or atom in the gas.", "surface": "Si₀.₅Ge₀.₅(100)-(2×1), with one Cl on each dimer atom. The surface had already been through (*Ge)₂(*SiCl)GeCl + HCl(g) → (*Ge)₂GeCl₂ + *SiHCl. Each earlier step gave the lowest such product that a search found, whatever its barrier.", "series": [{"series": "A surface atom desorbs with its end groups (the atom's end groups: Cl₂; the atom's bonds to the solid: 2; the earlier steps: 1 × HCl; what leaves with it: Cl₂)", "what_changes": "the surface and its site", "here": "Si₀.₅Ge₀.₅(100)-(2×1), with one Cl on each dimer atom; site 3; (*Ge)₂GeCl₂"}], "method": {"slab": "The slab was cut from the bulk crystal, with 7 atomic layers and an H-capped back. The lowest 2 layers and their H are held. For this record DFT relaxed all but the 32 held atoms of the slab's 82 (Ge₂₈Si₂₈H₁₇Cl₉), in a periodic cell of 11.07 by 11.07 Å at 90° (1.22 nm²) that is 27.5 Å high. The cell's sides and the held atoms' places were set beforehand, with our DFT code, another plane-wave PAW code.", "dft": "Plane-wave PAW DFT in VASP 6.6.1, with a cutoff of 500 eV, a 2×2 mesh of k-points shifted from Γ by 0.5 and 0.5 of a step, Gaussian smearing of 0.01 eV and a dipole correction. Each gas is one molecule in a box, at the same cutoff. The PAW datasets are VASP's Cl_h, Ge_GW, Ge_d, H_GW and Si, whose projectors are applied in real space on slabs. Of an element's two, the one with the d shell as valence is for its atoms in the bonds that the search named, those that leave, those bound to N, O or F before the step, and a gas's. Structures were converged on r²SCAN+rVV10's own forces, to 0.03 eV/Å unless a doubt says otherwise, by our optimiser, in which a learned potential only chooses the next point. Each energy is then a single point from a fresh start, with its total moment held at a whole number. Where a closed shell on a slab had orbitals that polarise easily, or a narrow gap, a start with opposed moments was tried too, and a triplet if that won, if the gap was narrow or, in r²SCAN+rVV10, if one atom had filled and empty levels close together. A molecule with a small gap was tried at other total moments. Other methods began from r²SCAN+rVV10's moments, and on a slab kept an open shell's total. The lowest state is given, and that search can miss a lower one. The values in HSE06-D3(BJ), rev-vdW-DF2 and RPBE are such single points on r²SCAN+rVV10's structures, and not those methods' own minima or saddles. RPBE has no dispersion term, so can put a state that dispersion binds, as it does a large adsorbed molecule, far too high. Short launches in RPBE start each run, seed its spins, and print the charges of r²SCAN+rVV10's orbitals, which they then hold still. Their energies and forces, of which VASP can warn, aren't used. HSE06's exact exchange is on VASP's coarser grid (PRECFOCK = Fast), which by an estimate puts about 1% of such cases off by 0.02 to 0.05 eV, or over 10% of a small value.", "search": "Paths were searched with the potential PET-MAD (PET-MAD-S 1.6, learned from r²SCAN without spin), with D3(BJ) added. From 2 choices of reacting atoms it relaxed 101 poses with the bonds half made, tried to climb from 15 of them to saddles, and drove the bonds from 10 other starts, and found 12 paths, repeats included. The choices were of these sorts: directly; with its two neighbours drawn together. 6 of the lowest paths were then tried in DFT. The record gives the lowest, preferring those without side reactions. Each saddle has a negative curvature in DFT, and was followed down on both sides. A lower path, or another reaction altogether, may exist. Beside those counts, a second search from 31 new starts, with another learned potential, offered DFT two further paths. The lowest product was also sought by a second search, from new starts.", "clusters": "A value “on a cluster” is the slab's in HSE06-D3(BJ), plus the named method's less HSE06-D3(BJ)'s on H18Cl2Ge6Si6, which is cut from each structure around the reacting atoms, with H on its 18 cut bonds. A gas is its own cluster. Those runs are PySCF's, all-electron and scalar-relativistic (X2C), with density fitting and no counterpoise correction. The functionals are in x2c-TZVPPall with added diffuse functions, and the VV10 and rVV10 terms are evaluated on densities that were converged without them. Whatever the cluster leaves out, such as most of a molecule's binding by dispersion, stays the hybrid's. As a test of the cut, the change from r²SCAN+rVV10 to HSE06-D3(BJ) in the barrier differs by 0.12 eV between cluster and slab, or 8% of that value. In six steps of deposition, ωB97M-V's values on a cluster lay a mean 0.07 eV (6%) from its values on the whole slab in our DFT code, mostly binding more, and 0.19 eV (25%) for one adsorption.", "zero_point_terms": "They are harmonic, from the vibrations of 11 atoms at and around the reacting bonds, with all the others held. DFT's are from central differences of 0.03 Å, which soften the turning of an X–H, so that a free H₂'s or HF's reads up to about 200i cm⁻¹. "}, "known_errors": ["Against seven measured activation energies of eliminations from silanes, halodisilanes and germanes in the gas, r²SCAN+rVV10 with zero-point terms was off by 0.18 eV on average (8%), and missed our mark on the changes between like reactions (0.28 eV off, or about 100% of their mean size). On those molecules ωB97M-V (7%) and CCSD(T) (5%) met our marks. Taking SiF₂, SiCl₂, GeCl₂ or GeBr₂ out of a whole dimer on a perfect (100) terrace needed about twice the energy that their measured desorption temperatures imply (2.1 eV or 93% more, for an assumed prefactor of 10¹⁴ per second), which missed our mark, so a real face probably loses them by another route. These checks, and any counts of repeated searches, are from calculations in our DFT code, another code. The quickest 26 of 28 steps that were searched afresh in both codes had the same sort of outcome, though in one a search found only a part of the path. Their r²SCAN+rVV10 barriers and other energies differed by a mean 0.018 eV (under 2%), and by at most 0.05 eV but for two reaction energies (0.13 and 0.28 eV), whose searches probably found different products. The other 2 weren't compared.", "In a random 44 steps with a whole barrier, a harder search from another seed moved that by a mean 0.04 eV (3%), and lowered no highest saddle by over 0.05 eV, but in two it found only a barrier 0.3 or 0.5 eV (5 or 48%) higher. Of eight with a partial or stray path, it lowered one by 1.05 eV (75% of those barriers' mean). Of 11 with no barrier, it gave a saddle in one. ", "Energies are electronic ones, extrapolated to no smearing, with no zero-point, thermal or entropy terms and no spin–orbit coupling. They hold for this slab and coverage, and the slab's size wasn't varied for this case.", "A surface that earlier steps prepared may not be in its lowest form. "], "doubts": ["The alloy is one random arrangement, with each layer half Ge and every dimer Si–Ge, whereas Ge gathers at a real face.", "Some of these results are doubtful; see the notes after them."], "reacting_bonds": {"mechanism_searched": "The reacting Ge atom and its Cl₂ are drawn away from every atom that holds them.", "site_and_mechanism": "with its two neighbours drawn together", "bonds_to_break": ["Ge52–Ge44", "Ge52–Ge45"], "pairs_that_the_search_drew_together": ["Ge44–Ge45"]}, "outcome": "Two saddles were found on the path. The step's largest rise is from the surface before the step to the products apart.", "values": [{"quantity": "barrier", "definition": "The energy of saddle 2 less that of the surface before the step. It's the path's largest rise from a minimum to a later saddle. Each method takes its own largest such value, among the sound states that it calculated, so in RPBE it's from the surface before the step to saddle 1.", "eV": {"r²SCAN+rVV10": 1.54, "HSE06-D3(BJ)": 1.68, "rev-vdW-DF2": 0.96, "RPBE": 0.95, "ωB97M-V on a cluster": 1.77}, "agreement": "The slab's 3 methods with dispersion span 0.72 eV, or 47% of r²SCAN+rVV10's value.", "zero_point_term_to_add_eV": {"r²SCAN+rVV10": -0.06}}, {"quantity": "reverse barrier", "definition": "The energy of saddle 1 less that of intermediate 1. It's the largest such rise on the way back from the path's end. Each method takes its own largest such value, among the sound states that it calculated, so in RPBE it's from the path's end to saddle 1.", "eV": {"r²SCAN+rVV10": 0.68, "HSE06-D3(BJ)": 0.77, "rev-vdW-DF2": 0.53, "RPBE": 0.8, "ωB97M-V on a cluster": 1.06}, "agreement": "The slab's 3 methods with dispersion span 0.24 eV, or 35% of r²SCAN+rVV10's value.", "zero_point_term_to_add_eV": {"r²SCAN+rVV10": -0.02}}, {"quantity": "largest rise", "definition": "Each method's own largest rise from one state to a later one, between the reactants and the products, among the states that it calculated. In r²SCAN+rVV10 it's from the surface before the step to the products apart.", "eV": {"r²SCAN+rVV10": 1.83, "HSE06-D3(BJ)": 2.13, "rev-vdW-DF2": 1.24, "RPBE": 0.95, "ωB97M-V on a cluster": 2.1}, "agreement": "The slab's 3 methods with dispersion span 0.89 eV, or 49% of r²SCAN+rVV10's value.", "zero_point_term_to_add_eV": {"r²SCAN+rVV10": -0.07}}, {"quantity": "reaction energy", "definition": "The energy of the products apart less that of the surface before the step. It's negative where the step releases energy. The surface after is the lowest of 2 relaxed forms.", "eV": {"r²SCAN+rVV10": 1.83, "HSE06-D3(BJ)": 2.13, "rev-vdW-DF2": 1.24, "RPBE": -0.11, "ωB97M-V on a cluster": 2.1}, "agreement": "The slab's 3 methods with dispersion agree on the sign, and span 0.89 eV, or 49% of r²SCAN+rVV10's value. RPBE, without dispersion, has the opposite sign to r²SCAN+rVV10.", "zero_point_term_to_add_eV": {"r²SCAN+rVV10": -0.07}}, {"quantity": "reaction energy before anything leaves", "definition": "The energy of the path's end less that of the surface before the step.", "eV": {"r²SCAN+rVV10": 1.32, "HSE06-D3(BJ)": 1.46, "rev-vdW-DF2": 0.71, "RPBE": 0.15, "ωB97M-V on a cluster": 1.5}, "agreement": "The slab's 3 methods with dispersion agree on the sign, and span 0.75 eV, or 57% of r²SCAN+rVV10's value. RPBE, without dispersion, has the same sign as r²SCAN+rVV10.", "zero_point_term_to_add_eV": {"r²SCAN+rVV10": -0.06}}, {"quantity": "desorption energy of what leaves", "definition": "The energy of the products apart less that of the path's end. It includes the surface's relaxation afterwards, and no barrier to it was searched for.", "eV": {"r²SCAN+rVV10": 0.51, "HSE06-D3(BJ)": 0.66, "rev-vdW-DF2": 0.52, "RPBE": -0.26, "ωB97M-V on a cluster": 0.6}, "agreement": "The slab's 3 methods with dispersion agree on the sign, and span 0.15 eV, or 29% of r²SCAN+rVV10's value. RPBE, without dispersion, has the opposite sign to r²SCAN+rVV10.", "zero_point_term_to_add_eV": {"r²SCAN+rVV10": -0.01}}], "rate_constants": {"about": "log₁₀ of rates in s⁻¹ over one saddle at one site, by harmonic transition-state theory. Each takes its method's energies, and r²SCAN+rVV10's quantum vibrations of the atoms that the zero-point terms cover, with those under 50 cm⁻¹ raised to that. The spread is that of the methods with dispersion. It isn't the whole error, since tunnelling, other paths, anharmonic motion and the other atoms' entropy are left out. None is given where a barrier is too low for the theory, or from a molecule that the method binds by under 3kT. They haven't been checked against measurements, and aren't rates of growth or etching.", "tables": [{"of": "From the surface before the step over saddle 2. The products lie above this saddle, so the whole step can be far slower. In RPBE another of the path's rises is larger, so there the step can be slower than this.", "rates": [{"celsius": 25, "log10_per_second": {"r²SCAN+rVV10": -11.1, "HSE06-D3(BJ)": -13.5, "rev-vdW-DF2": -1.3, "RPBE": 5.3, "ωB97M-V on a cluster": -15.0}, "spread_in_decades": 13.7}, {"celsius": 250, "log10_per_second": {"r²SCAN+rVV10": 0.0, "HSE06-D3(BJ)": -1.4, "rev-vdW-DF2": 5.5, "RPBE": 9.3, "ωB97M-V on a cluster": -2.2}, "spread_in_decades": 7.7}, {"celsius": 600, "log10_per_second": {"r²SCAN+rVV10": 5.9, "HSE06-D3(BJ)": 5.0, "rev-vdW-DF2": 9.2, "RPBE": 11.5, "ωB97M-V on a cluster": 4.6}, "spread_in_decades": 4.6}]}, {"of": "Backwards from intermediate 1 over saddle 1.", "rates": [{"celsius": 25, "log10_per_second": {"r²SCAN+rVV10": 1.4, "HSE06-D3(BJ)": 0.0, "rev-vdW-DF2": 4.1, "RPBE": null, "ωB97M-V on a cluster": -5.0}, "spread_in_decades": 9.1}, {"celsius": 250, "log10_per_second": {"r²SCAN+rVV10": 6.4, "HSE06-D3(BJ)": 5.5, "rev-vdW-DF2": 7.9, "RPBE": null, "ωB97M-V on a cluster": 2.7}, "spread_in_decades": 5.2}, {"celsius": 600, "log10_per_second": {"r²SCAN+rVV10": 9.0, "HSE06-D3(BJ)": 8.5, "rev-vdW-DF2": 9.9, "RPBE": null, "ωB97M-V on a cluster": 6.8}, "spread_in_decades": 3.1}]}]}, "notes": ["A separate search over sites and conformers found no product of this equation alone that lies more than 0.05 eV below this path's."], "states": {"about": "All of these are r²SCAN+rVV10's, unless a key names another method. An atom's number is its place in the cell, and a bonded neighbour is any atom within about 1.3 times the sum of the covalent radii, which at a saddle can be a mere contact. Energies count from the surface before the step, with any arriving gas far away. An imaginary wavenumber is from DFT's curvature along a direction that the optimiser's model gave, so its size is roughly a lower limit. A slab's gap and edges are those of the whole thin slab at its k-points, surface states and underside included, so they aren't the material's own. Those points omit Γ, so they can overstate even the slab's gap, and serve only to compare states. Where a molecule has no bound empty level, its LUMO is a state of its box. The dipole is the whole cell's, and is positive where its positive end is on top. Bader's charges are left out where their basins were doubtful, and on a slab with covalent bonds between like atoms, where their signs can mislead. Hirshfeld's are on another scale, and are usually several times smaller. ", "in_order": [{"state": "the surface before the step", "is": "a minimum", "energy_eV": 0.0, "lengths_Å": {"Ge52–Ge44": 2.45, "Ge52–Ge45": 2.46, "Ge44–Ge45": 4.03}, "bonded_neighbours_Å": {"Ge44": "Si51 2.38, Ge36 2.44, Ge52 2.45, Ge39 2.47", "Ge45": "Si53 2.38, Si37 2.41, Si40 2.45, Ge52 2.46", "Ge52": "Cl81 2.17, Cl76 2.18, Ge44 2.45, Ge45 2.46"}, "hirshfeld_charges_e": {"Ge44": -0.01, "Ge45": -0.01, "Ge52": 0.2}, "gap_eV": {"r²SCAN+rVV10": 1.51, "HSE06-D3(BJ)": 1.93}, "band_edges_from_the_vacuum_eV": {"r²SCAN+rVV10": {"highest_filled": -6.32, "lowest_empty": -4.81}, "HSE06-D3(BJ)": {"highest_filled": -6.62, "lowest_empty": -4.69}}, "dipole_e_Å": -0.91}, {"state": "the path's start", "is": "a minimum", "energy_eV": 0.0, "lengths_Å": {"Ge52–Ge44": 2.45, "Ge52–Ge45": 2.46, "Ge44–Ge45": 4.03}}, {"state": "saddle 1", "is": "a saddle", "energy_eV": 1.39, "lengths_Å": {"Ge52–Ge44": 2.77, "Ge52–Ge45": 3.13, "Ge44–Ge45": 3.61}, "bonded_neighbours_Å": {"Ge44": "Ge39 2.44, Ge36 2.45, Ge52 2.77, Si51 2.45", "Ge45": "Si37 2.43, Si40 2.46, Si53 2.47", "Ge52": "Cl81 2.18, Cl76 2.25, Ge44 2.77"}, "hirshfeld_charges_e": {"Ge44": 0.04, "Ge45": -0.02, "Ge52": 0.22}, "gap_eV": {"r²SCAN+rVV10": 0.6, "HSE06-D3(BJ)": 0.89}, "dipole_e_Å": -0.91}, {"state": "intermediate 1", "is": "a minimum", "energy_eV": 0.71, "lengths_Å": {"Ge52–Ge44": 2.58, "Ge52–Ge45": 4.45, "Ge44–Ge45": 4.15}, "bonded_neighbours_Å": {"Ge44": "Si51 2.38, Ge36 2.46, Ge39 2.46, Ge52 2.58", "Ge45": "Cl76 2.31, Si53 2.40, Si40 2.42, Si37 2.44", "Ge52": "Cl81 2.21, Cl76 2.51, Ge44 2.58"}, "hirshfeld_charges_e": {"Ge44": -0.07, "Ge45": 0.1, "Ge52": 0.2}, "gap_eV": {"r²SCAN+rVV10": 1.3, "HSE06-D3(BJ)": 1.69}, "dipole_e_Å": -0.89, "other_bonds_since_the_reactants": "Ge45–Cl76 formed"}, {"state": "saddle 2", "is": "a saddle", "energy_eV": 1.54, "lengths_Å": {"Ge52–Ge44": 3.9, "Ge52–Ge45": 4.86, "Ge44–Ge45": 3.3}, "bonded_neighbours_Å": {"Ge44": "Ge36 2.46, Ge39 2.47, Si51 2.53", "Ge45": "Si37 2.43, Si40 2.46, Si53 2.51", "Ge52": "Cl76 2.20, Cl81 2.20"}, "hirshfeld_charges_e": {"Ge44": 0.0, "Ge45": 0.03, "Ge52": 0.31}, "gap_eV": {"r²SCAN+rVV10": 0.54, "HSE06-D3(BJ)": 0.87}, "dipole_e_Å": -0.78}, {"state": "the path's end", "is": "a minimum", "energy_eV": 1.32, "lengths_Å": {"Ge52–Ge44": 4.83, "Ge52–Ge45": 5.8, "Ge44–Ge45": 3.15}, "bonded_neighbours_Å": {"Ge44": "Ge36 2.45, Ge39 2.47, Si51 2.52", "Ge45": "Si37 2.42, Si40 2.45, Si53 2.50", "Ge52": "Cl81 2.19, Cl76 2.23"}, "hirshfeld_charges_e": {"Ge44": 0.03, "Ge45": 0.02, "Ge52": 0.32}, "gap_eV": {"r²SCAN+rVV10": 0.67, "HSE06-D3(BJ)": 1.02}, "dipole_e_Å": -0.67}, {"state": "the surface after the step", "is": "a minimum", "lengths_Å": {"Ge44–Ge45": 3.22}, "bonded_neighbours_Å": {"Ge44": "Ge36 2.44, Ge39 2.46, Si51 2.51", "Ge45": "Si37 2.42, Si40 2.45, Si53 2.50"}, "hirshfeld_charges_e": {"Ge44": 0.02, "Ge45": 0.01}, "gap_eV": {"r²SCAN+rVV10": 0.63, "HSE06-D3(BJ)": 0.97}, "band_edges_from_the_vacuum_eV": {"r²SCAN+rVV10": {"highest_filled": -6.3, "lowest_empty": -5.68}, "HSE06-D3(BJ)": {"highest_filled": -6.6, "lowest_empty": -5.63}}, "dipole_e_Å": -0.83}, {"state": "the leaving gas", "is": "a molecule of GeCl₂", "bonded_neighbours_Å": {"Ge52": "Cl81 2.18, Cl76 2.18"}, "hirshfeld_charges_e": {"Ge52": 0.36}, "homo_lumo_gap_eV": {"r²SCAN+rVV10": 3.6, "HSE06-D3(BJ)": 4.35}}]}, "structures": {"about": "Positions in Å of the reacting groups and the atoms that hold them, with the vacuum along +z. The minima and saddles are r²SCAN+rVV10's. The slab is periodic in its plane, so two bonded atoms may be printed a cell apart.", "the path's start": "Ge36 5.54 2.81 12.41; Si37 8.24 5.53 12.42; Ge39 8.36 -0.02 12.66; Si40 11.11 2.74 12.60; Ge44 6.80 1.40 13.94; Ge45 9.66 4.24 13.89; Si51 5.00 0.43 15.15; Ge52 8.26 2.80 15.32; Si53 10.55 6.03 15.17; Cl76 9.69 1.33 16.06; Cl81 7.69 3.46 17.31", "saddle 1": "Ge36 5.59 2.85 12.41; Si37 8.25 5.50 12.42; Ge39 8.39 -0.04 12.56; Si40 11.07 2.78 12.64; Ge44 6.95 1.43 13.87; Ge45 9.44 4.05 13.96; Si51 5.08 0.48 15.14; Ge52 8.64 1.84 16.03; Si53 10.40 5.97 15.17; Cl76 10.72 2.62 16.37; Cl81 7.58 3.00 17.55", "saddle 2": "Ge36 5.60 2.79 12.44; Si37 8.24 5.49 12.43; Ge39 8.33 0.02 12.62; Si40 11.08 2.76 12.57; Ge44 7.12 1.66 14.02; Ge45 9.44 4.00 13.92; Si51 5.12 0.55 15.11; Ge52 7.79 1.66 17.85; Si53 10.44 5.94 15.16; Cl76 9.28 3.25 17.58; Cl81 6.04 2.96 18.19", "the path's end": "Ge36 5.59 2.82 12.39; Si37 8.23 5.49 12.39; Ge39 8.35 0.01 12.61; Si40 11.08 2.76 12.56; Ge44 7.15 1.71 13.92; Ge45 9.38 3.95 13.86; Si51 5.20 0.64 15.09; Ge52 7.19 1.71 18.75; Si53 10.37 5.84 15.15; Cl76 8.39 2.37 16.99; Cl81 5.81 3.42 18.80"}, "notes_on_the_results": {"doubts": ["The layer is crowded, with a Cl of the reacting atom 2.94 Å from another atom's, and the energies include that strain or its relief."]}, "run_times": ["search for the lowest product with the learned potential PET-MAD and D3(BJ), 2 runs (82 atoms): 86 to 138 s each on 16 vCPUs (AMD EPYC, Intel Xeon).", "relaxations with the learned potential PET-MAD and D3(BJ) (82 atoms): 122 s on 8 vCPUs (AMD EPYC).", "search for the step's paths with the learned potential PET-MAD and D3(BJ) (82 atoms): 2,066 s on 16 vCPUs (AMD EPYC).", "starts for a second search with the learned potential PET-MAD and D3(BJ) (82 atoms): 219 s on 8 vCPUs (AMD EPYC).", "searches for saddles and their ends with a learned potential, and not DFT (82 atoms): 21 s on one shared H100.", "single points on a second search's paths with the learned potential PET-MAD and D3(BJ) (82 atoms): 36 s on 4 vCPUs (AMD EPYC).", "first guesses at the step's saddles with the learned potential PET-MAD and D3(BJ) (82 atoms): 224 s on 16 vCPUs (AMD EPYC).", "relaxations with a learned potential, and not DFT (79 atoms): 2 s on one shared H100.", "checks of the proposed structures with the learned potential PET-MAD and D3(BJ) (82 atoms): 21 s on 8 vCPUs (Intel Xeon).", "single points of a molecule or a capped cluster in HSE06-D3(BJ), ωB97M-V, r²SCAN+rVV10, in a triple-zeta basis, in PySCF, 5 runs (32 atoms): 394 to 476 s each on 32 vCPUs (AMD EPYC, Intel Xeon).", "single points of a molecule or a capped cluster in HSE06-D3(BJ), ωB97M-V, r²SCAN+rVV10, in a triple-zeta basis, in PySCF (29 atoms): 449 s on 16 vCPUs (Intel Xeon).", "single points of a molecule or a capped cluster in HSE06-D3(BJ), ωB97M-V, r²SCAN+rVV10, in a triple-zeta basis, in PySCF (3 atoms): 17 s on 8 vCPUs (Intel Xeon)."]}